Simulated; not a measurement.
{"formula": "HfZrCo2Sb2", "space_group": "Pm", "property": "spin–orbit splittings at the band edges", "method": {"name": "r²SCAN with spin–orbit coupling", "program": "dft", "known_error": "In our tests on 11 semiconductors with no atom heavier than tellurium, r²SCAN's split-off energies were typically 5% under the measured ones (in Carrier and Wei, arXiv:cond-mat/0403409), while its gaps are usually too narrow, and its spin splittings have had only one test against measurement (Sakano et al., arXiv:1205.3005)."}, "notes": ["The bands, and so the gap, were made self-consistent with spin–orbit coupling, with no atom moved.", "Coordinates of k are in the reciprocal axes of the conventional cell.", "The remaining notes are on the crystal's structure and ground state.", "The gap in r²SCAN is typically 20 to 30% too narrow, by our tests."], "values": {"r²SCAN_gap_without_the_coupling_eV": 1.24, "r²SCAN_gap_with_the_coupling_eV": 1.24, "valence_top_at": "zone-boundary point k = (0, 0, 0.5)", "conduction_bottom_at": "zone-boundary point k = (0, 0.5, 0.5)", "valence_spin_splitting_meV": 0, "valence_spin_splitting_coefficient_α_eV_Å": 0.08, "conduction_spin_splitting_meV": 0, "conduction_spin_splitting_coefficient_α_eV_Å": 0.05}, "structure": {"cell": {"a": 8.552, "b": 4.275, "c": 12.828, "beta": 109.47}, "sites": [["Hf", "1a", 0, 0, 0], ["Hf", "1a", 0.25, 0, 0.4999], ["Hf", "1a", 0.5, 0, 0.9996], ["Hf", "1b", 0.125, 0.5, 0.7499], ["Zr", "1a", 0.7501, 0, 0.5], ["Zr", "1b", 0.3749, 0.5, 0.2497], ["Zr", "1b", 0.6252, 0.5, 0.75], ["Zr", "1b", 0.8751, 0.5, 0.2501], ["Co", "1a", 0.1876, 0, 0.8749], ["Co", "1a", 0.4367, 0, 0.3751], ["Co", "1a", 0.6878, 0, 0.8756], ["Co", "1a", 0.9387, 0, 0.3754], ["Co", "1b", 0.0622, 0.5, 0.124], ["Co", "1b", 0.3116, 0.5, 0.6249], ["Co", "1b", 0.5618, 0.5, 0.1238], ["Co", "1b", 0.8138, 0.5, 0.6256], ["Sb", "1a", 0.1249, 0, 0.2497], ["Sb", "1a", 0.3737, 0, 0.7499], ["Sb", "1a", 0.6246, 0, 0.2491], ["Sb", "1a", 0.8769, 0, 0.7509], ["Sb", "1b", 0.0017, 0.5, 0.5007], ["Sb", "1b", 0.2496, 0.5, 0.999], ["Sb", "1b", 0.4987, 0.5, 0.5001], ["Sb", "1b", 0.75, 0.5, 0.9999]], "relaxed_in": "r²SCAN", "starting_structure": "a calculated one from the Open Quantum Materials Database"}, "ground_state": {"method": "r²SCAN", "program": "dft", "energy_above_hull_meV_per_atom": 0, "magnetic_order": "none"}, "notes_on_the_results": {"notes": ["Without the coupling, the conduction edge at Γ has three levels within 211 meV. With it, the second pair of levels there lies 179 meV higher than the first, and the third 214 meV higher. The closest fit to one threefold level has a split-off energy of 15 meV. That doesn't count as a value, since unrelated levels can fit so small an energy by chance.", "Without the coupling, the valence edge isn't a threefold level that lies clear of the other bands, so it gets no split-off energy.", "Spins at the valence edge: the band's two branches lie within 1 meV of each other. Near the zone-boundary point k = (0, 0, 0.5) they part by 2αk, with a linear coefficient α of 0.08 eV Å along [1 0 0] and next to nothing across it. The spins mix Rashba's pattern with Dresselhaus's. Their component along any one axis makes up at most 89% of their squared length, with each direction of k weighted by its splitting squared. Rashba's pattern makes up 81% of the spins' squared length, with the same weights.", "Spins at the conduction edge: the band's two branches lie within 1 meV of each other. Near the zone-boundary point k = (0, 0.5, 0.5) they part by 2αk, with a linear coefficient α of 0.05 eV Å roughly across [1 0 2] and next to nothing along it. The two branches carry next to no spin. What they have is about 7% of a full spin, and its share on one axis, 51%, doesn't count."]}, "run_times": {"this_property": ["r²SCAN+SOC single point with band energies (24 atoms, 24 k-points, with a search for the band edges over many further k-points): 4.0 min on 16 vCPUs (AMD EPYC)."]}}